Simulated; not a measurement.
{"formula": "Ba6Sb2I3Br", "space_group": "C2/m", "property": "Bader charges", "method": {"name": "r²SCAN+rVV10, with Bader's analysis of the density", "program": "our DFT code", "known_error": "In our tests on over 100 crystals, our DFT code's and VASP's mean charges of an element differed by 0.01 e in the median, and by about 0.3 e at most, in perchlorates, where our DFT code's match a calculation with all the electrons."}, "notes": ["A Bader charge is not an oxidation state: in a salt it's usually smaller, and in an alloy it also counts how the atoms share the space.", "Our own script averages the atoms' charges, and gives any maximum of the density on a bond between two like atoms of a non-metal or metalloid to those atoms.", "Electrons between the atoms, as in an electride, count as an atom's unless the density has a maximum there.", "The values leave out spin–orbit coupling."], "structure": {"cell": {"a": 21.552, "b": 4.972, "c": 9.786, "beta": 104.36}, "sites": [["Ba", "4i", 0.1622, 0, 0.5925], ["Ba", "4i", 0.1728, 0, 0.0666], ["Ba", "4i", 0.4961, 0, 0.2582], ["Sb", "4i", 0.3375, 0, 0.177], ["I", "2a", 0, 0, 0], ["I", "4i", 0.3331, 0, 0.6691], ["Br", "2c", 0, 0, 0.5]], "relaxed_in": "r²SCAN+rVV10", "starting_structure": "a calculated one from the Alexandria database"}, "values": {"mean_charges_e": {"Ba": 1.27, "Sb": -1.91, "I": -0.94, "Br": -0.97}, "mean_basin_volumes_Å3": {"Ba": 31.5, "Sb": 57.8, "I": 53.8, "Br": 42.0}}, "ground_state": {"method": "r²SCAN+rVV10", "program": "our DFT code", "energy_above_hull_meV_per_atom": 20, "magnetic_order": "none"}, "run_times": {"this_property": ["Our DFT code, r²SCAN+rVV10 single point with Bader charges (12 atoms, 200 k-points): 51 s on 16 vCPUs (Intel Xeon)."]}}